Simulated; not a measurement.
{"formula": "PbMoO4", "space_group": "I4_1/a", "property": "the elastic constants, and the bulk, shear and Young's moduli", "method": {"name": "small strains, starting from the crystal as relaxed in LAK", "program": "VASP 6.6.1", "run_in": "LAK", "as_run": ["VASP strained the relaxed crystal, in LAK."], "in_general": "The cell is strained slightly along each independent direction, its atoms are relaxed, and the elastic constants are read from the stresses, in the ground state's own method and magnetic order. The moduli are Hill's means for a dense polycrystal at 0 K. They say how a perfect crystal gives at first, and nothing of when it yields or breaks. Our DFT code, VASP or ABINIT gives the forces and stresses, and our own scripts fit the constants to them. Outside our DFT code they also relax the atoms, and they correct VASP's stress for its cutoff."}, "notes": ["VASP strained the relaxed crystal, in LAK."], "values": {"bulk_modulus_in_GPa": 76, "shear_modulus_in_GPa": 25, "Young's_modulus_in_GPa": 68}, "structure": {"origin_choice": 2, "cell": {"a": 5.511, "c": 12.254}, "sites": [["Pb", "4a", 0, 0.25, 0.125], ["Mo", "4b", 0, 0.25, 0.625], ["O", "16f", 0.1362, 0.0178, 0.7053]], "relaxed_in": "LAK", "starting_structure": "a measured one from the Crystallography Open Database"}, "notes_on_the_results": {"notes": ["Elastic constants in GPa (atoms relaxed under strains of about 1%, x along a and y in the plane of a and b): C₁₁ = 110, C₁₂ = 72.1, C₁₃ = 56.5, C₃₃ = 97.2, C₄₄ = 27.3, C₆₆ = 37.6, C₁₆ = −13.7.", "A polycrystal, by Hill's mean: bulk modulus 75.9 GPa, shear modulus 25.0 GPa, Young's modulus 67.6 GPa, Poisson's ratio 0.35."]}, "run_times": {"this_calculation": ["The learned potential PET-OMat, finite-difference Hessian to precondition DFT's relaxation, 5 runs (12 atoms): 8 to 10 s each on 4 vCPUs (AMD EPYC), summing to 45 s.", "VASP, LAK relaxation in a fixed cell for the elastic constants, 5 runs (12 atoms, 128 k-points): from 75 s (1 step) to 16 min (7 steps) on 16 vCPUs, summing to 50 min.", "Together these used 13 vCPU-hours."]}}